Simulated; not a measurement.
{"formula": "Sc5MgRu4", "space_group": "P4/mmm", "property": "Mössbauer parameters", "of": {"nucleus": "99Ru"}, "method": {"name": "r²SCAN", "program": "dft", "known_error": "In our tests its isomer shifts missed 11 measured ones by 0.06 mm/s on average, of a range of 1.9."}, "notes": ["The parameters are for atoms at rest. Velocities are for the γ ray of 89.4 keV. The coupling is eQVzz, for the excited level's tabulated quadrupole moment Q of +231 mb (Stone, IAEA, INDC(NDS)-0833, 2021). A site's number counts its element's sites in the structure's order.", "The isomer shift is against Ru metal, from the density at the nucleus by a straight line that is fitted to the measured shifts of 11 sites. Four of those are complex ions, which we calculated in salts of our own choice. We haven't compared this nucleus's calculated couplings with measured ones."], "caution": "Some of these results are doubtful; see the notes after them.", "structure": {"cell": {"a": 3.221, "c": 17.207}, "sites": [["Sc", "1a", 0, 0, 0], ["Sc", "2g", 0, 0, 0.1833], ["Sc", "2g", 0, 0, 0.3634], ["Mg", "1d", 0.5, 0.5, 0.5], ["Ru", "2h", 0.5, 0.5, 0.0933], ["Ru", "2h", 0.5, 0.5, 0.281]], "relaxed_in": "r²SCAN", "starting_structure": "a calculated one from the Open Quantum Materials Database"}, "values": {"sites": {"Ru1": {"isomer_shift_mm_per_s": -0.13, "quadrupole_coupling_mm_per_s": 0.02}, "Ru2": {"isomer_shift_mm_per_s": -0.05, "quadrupole_coupling_mm_per_s": 0.28, "Vzz_1e21_V_per_m2": 3.6, "asymmetry": 0, "Vzz_axis": "along c"}}, "mean_isomer_shift_mm_per_s": -0.09}, "ground_state": {"method": "r²SCAN", "program": "dft", "energy_above_hull_meV_per_atom": 1, "magnetic_order": "none"}, "notes_on_the_results": {"notes": ["At Ru1, a coarser mesh of k-points changes the quadrupole coupling by 0.01 mm/s.", "So its gradient, in 10²¹ V/m², isn't given as a value: Vzz = +0.197 along c and η = 0.", "By Löwdin's projections, Ru1's d orbitals hold 7.63 electrons, and dxy + dx²−y² − (dxz + dyz)/2 − dz² is −0.01, with z along the axis of Vzz; Ru2's d orbitals hold 7.60 electrons, and dxy + dx²−y² − (dxz + dyz)/2 − dz² is −0.03, with z along the axis of Vzz. These counts move charge from anions to cations, so they compare only between sites with like neighbours, and to about 0.03 electron. A positive imbalance makes Vzz more positive, but uneven p orbitals, which aren't counted, often outweigh it."]}, "run_times": {"this_property": ["r²SCAN single point with electric field gradients, 2 runs (10 atoms): 11 s (1,176 k-points) and 16 s (2,166 k-points) on 16 vCPUs (AMD EPYC).", "r²SCAN single point (10 atoms, 484 k-points): 22 s on 4 vCPUs (AMD EPYC).", "Together these used 8.7 vCPU-minutes."]}}